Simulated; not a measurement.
{"formula": "Gd2MoO6", "space_group": "C2/c", "property": "band gap", "method": {"name": "HSE06, without phonons or spin–orbit coupling", "program": "dft", "known_error": "In our tests on 25 oxides of early transition metals to which it gave 2 to 4 eV, HSE06 missed the measured gap, mostly an edge of absorption, by 0.4 eV on average, and was usually too wide."}, "notes": ["HSE06 with spin–orbit coupling isn't set up here for magnets.", "Coordinates of k are in the reciprocal axes of the conventional cell.", "The remaining notes are on the crystal's structure and ground state.", "r²SCAN can choose the wrong magnetic order, or give one to a crystal that really has none."], "caution": "The crystal's structure or ground state is in some doubt; see the notes after the results.", "structure": {"cell": {"a": 16.543, "b": 11.182, "c": 5.421, "beta": 108.27}, "sites": [["Gd", "4e", 0, 0.1097, 0.25], ["Gd", "4e", 0, 0.6349, 0.25], ["Gd", "8f", 0.1689, 0.1166, 0.881], ["Mo", "8f", 0.1544, 0.3588, 0.4395], ["O", "8f", 0.073, 0.2367, 0.5862], ["O", "8f", 0.0808, 0.4668, 0.4848], ["O", "8f", 0.092, 0.0175, 0.0795], ["O", "8f", 0.1063, 0.2794, 0.1385], ["O", "8f", 0.2276, 0.2971, 0.7359], ["O", "8f", 0.2337, 0.4469, 0.3618]], "relaxed_in": "r²SCAN", "starting_structure": "a calculated one from the Materials Project"}, "values": {"band_gap_eV": 3.46, "gap_type": "direct", "valence_top_at": "zone-boundary point k = (1, 0, 0)", "conduction_bottom_at": "zone-boundary point k = (1, 0, 0)", "least_direct_gap_eV": 3.46, "band_gap_with_spin_orbit_eV": null}, "measured": ["Measured: band gap 3.28 eV (powder, absorption edge from reflection spectrum)."], "ground_state": {"method": "r²SCAN", "program": "dft", "energy_above_hull_meV_per_atom": 0, "band_gap_eV": 2.42, "magnetic_order": "antiferromagnetic", "kind_of_order_is_decided_in_this_method": false}, "notes_on_the_results": {"notes": ["The valence bands are as high at Γ, to within 0.01 eV.", "The remaining notes are on the crystal's structure and ground state.", "The magnetic order is undecided, since the lowest states are too close to rank with confidence."]}, "run_times": {"this_property": ["HSE06 single point with band energies (36 atoms, 18 k-points, bands at 5 k-points, spin-polarised): 6.8 min on 32 vCPUs (AMD EPYC)."]}}